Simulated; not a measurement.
{"formula": "Bi2PuO4Te", "space_group": "P4/mmm", "property": "magnetic ground state among collinear orders", "method": {"name": "r²SCAN", "program": "dft", "known_error": "On compounds of Ce, Yb and the actinides in our tests, it told rightly whether a magnet has a net moment or is an antiferromagnet in 29 of 41, and gave moments to 30 of 43 that have no magnetic order."}, "notes": ["The moments are spins alone, and a site's is that within a sphere whose radius is about 0.4 of its atom's shortest bond.", "The values with spin–orbit coupling rest on a further run, with no atom moved and the spins started along c. All the others leave it out. A small change in an actinide's spin doesn't show that the coupling matters little.", "The polarisation is averaged over about 0.1 eV.", "A partly filled 5f shell has several states in r²SCAN, and a calculation can end in one that is up to 0.1 eV per atom above the lowest, with another gap and another ranking of the magnetic orders.", "The moments on plutonium are the spins alone, without the orbital moment, which opposes the spin and is usually as large or larger. The real moments on plutonium, and their order, may be quite different, or they may vanish.", "r²SCAN can give a metal moments that are too large, or that the real one lacks, and can choose the wrong order."], "caution": "Some of these results are doubtful; see the notes after them.", "structure": {"cell": {"a": 3.901, "c": 9.328}, "sites": [["Bi", "2g", 0, 0, 0.2788], ["Pu", "1c", 0.5, 0.5, 0], ["O", "4i", 0, 0.5, 0.1458], ["Te", "1d", 0.5, 0.5, 0.5]], "relaxed_in": "r²SCAN", "starting_structure": "a calculated one from the Alexandria database"}, "values": {"magnetic_order": "ferromagnetic", "kind_of_order_is_decided_in_this_method": false, "net_moment_μB_per_formula_unit": 4.13, "magnetisation_T": 0.34, "site_moments_μB": {"Pu": 3.8}, "spin_polarisation_at_fermi_level_percent": 75, "with_spin_orbit": {"sizes_of_spin_moments_μB": {"Pu": 3.62}, "net_spin_moment_μB_per_formula_unit": 3.96}, "without_it_on_the_same_k_points": {"sizes_of_spin_moments_μB": {"Pu": 3.81}, "net_spin_moment_μB_per_formula_unit": 4.15}, "list_of_orders_from_another_structure_or_filling": [{"order": "parallel spins", "energy_meV_per_magnetic_atom": 0}, {"order": "spins opposed in none of the Pu–Pu pairs at 3.89 Å, none at 3.91 Å and all at 9.33 Å", "energy_meV_per_magnetic_atom": 0.1}, {"order": "spins opposed in none of the Pu–Pu pairs at 3.89 Å, all at 3.91 Å and none at 9.33 Å", "energy_meV_per_magnetic_atom": 4.9}, {"order": "spins opposed in all of the Pu–Pu pairs at 3.89 Å, none at 3.91 Å and none at 9.33 Å", "energy_meV_per_magnetic_atom": 24}]}, "ground_state": {"method": "r²SCAN", "program": "dft", "energy_above_hull_meV_per_atom": 26}, "notes_on_the_results": {"notes": ["By their coarse meshes of k-points, the list's energies can be several meV off.", "The runs in the list of orders had another structure, spin state or filling of the orbitals than the ground state, so their energies don't measure the coupling of its spins.", "The magnetic order is undecided, since the lowest states are too close to rank with confidence. One of them has opposed spins and no net moment, and the values are for another.", "This is the lowest state found from 16 collinear starts. The list's distances and energies, per Pu, are from rougher runs with fewer k-points, on one structure close to the final one. With the two compared states relaxed and with the full k-points, the best other state (spins opposed in all of the pairs at 3.89 Å, none at 3.91 Å and all at 9.33 Å) lies 3.5 meV per Pu higher. The list leaves out further states, from +75 up.", "Parallel spins gain 47 meV per Pu on leaving the crystal's symmetry, under which the electrons share a degenerate level's orbitals equally. That comes from filling some of those orbitals rather than others, together with the distortion, and mostly from the filling if the atoms hardly move.", "Spin–orbit coupling, which the search of orders leaves out, splits an f shell's levels by itself, so the real crystal may gain nothing by distorting.", "A distortion to a lower symmetry strains the crystal by up to 0.3% and shifts atoms by up to 0.02 Å, which is averaged out in the structure that is given.", "r²SCAN puts the filled 5f levels of plutonium too high and the empty ones too low, which can close a gap, and then makes its magnetic order and spin polarisation unreliable. Such salts are usually insulators, so the real crystal may well have a gap."]}}